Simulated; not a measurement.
{"formula": "GeS", "space_group": "Pnma", "property": "Raman spectrum", "method": {"name": "harmonic modes at Γ, from force constants by displacements in r²SCAN+rVV10, and Born charges and Raman tensors by perturbation theory in r²SCAN, with Placzek's formula for a powder's areas at 532 nm and 300 K, off resonance", "program": "The DFT code, with our own scripts for the modes, their symmetries and their areas", "known_error": "In our tests on 40 insulators, half of 110 measured Raman lines were met within 1.4%, and nine in ten within 7%; the line of largest area was the one that is measured strongest in 8 of 10 crystals (whose spectra we took from memory), and no efficiency was set against a measured one."}, "notes": ["Strongest means of largest area. Widths aren't calculated, and a narrow line may stand taller.", "Only a few kinds of bond are examined in naming a mode's motion, so it may also stretch others.", "The remaining notes are on the crystal's structure and ground state.", "The gap in r²SCAN+rVV10 is typically 20 to 30% too narrow, by our tests."], "caution": "Some of these results are doubtful; see the notes after them.", "values": {"lines_allowed_by_symmetry": 12, "strongest_line_cm-1": 242, "strongest_line_percent_of_area": 47, "strongest_line_efficiency_1e-9_per_cm_per_sr": 17000, "total_efficiency_1e-9_per_cm_per_sr": 36000, "lines": [{"frequency_cm-1": 44, "symmetry": "Ag", "area_percent_of_strongest": null, "kinetic_energy_and_motion": "Ge 72%, S 28%"}, {"frequency_cm-1": 51, "symmetry": "B3g", "area_percent_of_strongest": 7, "kinetic_energy_and_motion": "Ge 73%, S 27%"}, {"frequency_cm-1": 65, "symmetry": "B2g", "area_percent_of_strongest": 3, "kinetic_energy_and_motion": "Ge 73%, S 27%"}, {"frequency_cm-1": 98, "symmetry": "B1g", "area_percent_of_strongest": 23, "kinetic_energy_and_motion": "Ge 90%"}, {"frequency_cm-1": 114, "symmetry": "Ag", "area_percent_of_strongest": 45, "kinetic_energy_and_motion": "Ge 81%, S 19%"}, {"frequency_cm-1": 134, "symmetry": "B2g", "area_percent_of_strongest": 2, "kinetic_energy_and_motion": "Ge 78%, S 22%"}, {"frequency_cm-1": 228, "symmetry": "B3g", "area_percent_of_strongest": 19, "kinetic_energy_and_motion": "S 73%, Ge 27%; stretches Ge–S"}, {"frequency_cm-1": 242, "symmetry": "Ag", "area_percent_of_strongest": 100, "kinetic_energy_and_motion": "S 77%, Ge 23%; stretches Ge–S"}, {"frequency_cm-1": 252, "symmetry": "B1g", "area_percent_of_strongest": "<1", "kinetic_energy_and_motion": "S 90%; stretches Ge–S"}, {"frequency_cm-1": 287, "symmetry": "Ag", "area_percent_of_strongest": 11, "kinetic_energy_and_motion": "S 75%, Ge 25%; stretches Ge–S"}, {"frequency_cm-1": 293, "symmetry": "B2g", "area_percent_of_strongest": 1, "kinetic_energy_and_motion": "S 78%, Ge 22%"}, {"frequency_cm-1": 338, "symmetry": "B2g", "area_percent_of_strongest": "<1", "kinetic_energy_and_motion": "S 74%, Ge 26%; stretches Ge–S"}], "optical_modes_by_where_symmetry_allows_them": {"Raman": "4Ag + 2B1g + 4B2g + 2B3g", "infrared": "3B1u + B2u + 3B3u", "neither Raman nor infrared": "2Au"}, "mean_electronic_permittivity": 10.62}, "measured": ["Measured: electronic permittivity 14.8 (along c)."], "structure": {"cell": {"a": 10.573, "b": 3.605, "c": 4.424}, "sites": [["Ge", "4c", 0.1244, 0.25, 0.1302], ["S", "4c", 0.3476, 0.25, 0.9902]], "relaxed_in": "r²SCAN+rVV10", "starting_structure": "a measured one from the Crystallography Open Database"}, "ground_state": {"method": "r²SCAN+rVV10", "program": "dft", "energy_above_hull_meV_per_atom": 20, "magnetic_order": "none"}, "notes_on_the_results": {"notes": ["Its lines under 50 cm⁻¹ aren't counted among the strongest, in the shares or in the efficiencies. They lie close to the laser's own line, and their areas go nearly as the inverse square of an unsure frequency. As calculated, and in percent of the strongest line above 50 cm⁻¹, the area is 16 at 44 cm⁻¹.", "This crystal's measured lines, matched by symmetry and order, are from Jadczak et al. (PMC10165653; at 7 K).", "In the vibration at 242 cm⁻¹, with the largest move of an atom taken as 0.1 Å, the first-order changes of length include +0.02 to +0.11 Å for Ge–S (2.42 to 2.44 Å long).", "With a least direct gap of only 1.29 eV in r²SCAN+rVV10, the Raman strengths are rough, and in our test a gap of 1.2 eV gave ZnO the wrong strongest line. They grow fast as a gap narrows, so any error in the gap shows in them, and a laser of 2.33 eV that is near the real gap, or above it, gives other strengths, by resonance.", "A separate calculation of its harmonic spectrum, by frozen waves, found no imaginary mode at its own wavevectors."]}, "run_times": {"this_property": ["r²SCAN+rVV10 finite-difference Γ-point phonons with their ground state (8 atoms, 120 k-points): 26 s on 16 vCPUs (AMD EPYC).", "r²SCAN DFPT permittivity and Born charges with their ground state (8 atoms, 120 k-points, 576-point k-mesh for the density and further k-points of its own for the field's response): 35 s on 16 vCPUs (AMD EPYC).", "r²SCAN DFPT Raman tensors and χ⁽²⁾ with their ground state (8 atoms, 105 k-points, 900-point k-mesh for the density and further k-points of its own for the field's response): 4.1 min on 16 vCPUs (AMD EPYC).", "Together these used 82 vCPU-minutes."]}}